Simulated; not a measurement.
{"formula": "UCu2Si2", "space_group": "I4/mmm", "property": "orbital make-up of the electronic states", "method": {"name": "r²SCAN, with Löwdin's projections of the states", "program": "our DFT code", "known_error": "In our tests on 61 crystals, our DFT code and VASP agreed within 0.05 eV on a centre and 1 point on a share nine times in ten, but another choice of orbitals often changes a share by 10 to 60% of itself, and typically moves a centre by 0.1 eV, or by 0.3 for an early metal's d and 0.7 for a metal's p."}, "notes": ["Our DFT code projects the states on free atoms' orbitals, made orthogonal by Löwdin's method, and our own script averages over energy, so counts and shares are approximate.", "A shell's centre is the mean energy of the middle 80% of its filled states, over all its element's atoms, and its marks are the means around their 10% and 90% points. Its count includes its share of the bonds, so a formally empty shell has one too.", "Energies are from the Fermi level, and states are counted down to −12 eV, or −17 for U 6d and Si 3p. A shell may have gaps between its marks, so its centre is a mean and needn't be a level. Weight in a distant band can pull a mark far out, and the centre too.", "In reality the 5f states of U are much changed by spin–orbit coupling and by correlation, which are left out, so their figures are only a rough guide.", "Densities of states are of both spins, and are converged to about 5%, except beside narrow peaks and in dips. Those at the Fermi level are averaged over about 0.1 eV, so beside a steep edge they take in its tail.", "The rest of the states lies in shells that aren't named, such as most elements' outer s, or in no orbital, as between the atoms. Most metals' empty p shells aren't projected on, so their neighbours' counts and shares take in part of that weight.", "The d shell of U is wide enough to take in part of the neighbours' states, so its weight in the filled states and at the Fermi level can be too high.", "The remaining notes are on the crystal's structure and ground state.", "A partly filled 5f shell has several states in r²SCAN, and a calculation can end in one that is up to 0.1 eV per atom above the lowest, with another gap and another ranking of the magnetic orders. In our tests, r²SCAN's volumes for metals with moments on uranium ran from 4% too small to 7% too large.", "DFT can miss strong correlation in the 5f bands of uranium, so the real states at the Fermi level may be quite different.", "r²SCAN can give a metal moments that are too large, or that the real one lacks, and can choose the wrong order."], "caution": "The crystal's structure or ground state is in some doubt; see the notes after the results.", "values": {"filled_shells": {"U 6d": {"electrons_per_atom": 2.9, "centre_eV": -3.43, "lower_mark_eV": -9.0, "upper_mark_eV": -0.8}, "U 5f": {"electrons_per_atom": 3.0, "centre_eV": -0.59, "lower_mark_eV": -2.4, "upper_mark_eV": -0.2}, "Cu 3d": {"electrons_per_atom": 9.7, "centre_eV": -3.93, "lower_mark_eV": -5.0, "upper_mark_eV": -2.6}, "Si 3p": {"electrons_per_atom": 3.0, "centre_eV": -3.64, "lower_mark_eV": -6.8, "upper_mark_eV": -1.1}}, "states_at_the_fermi_level_per_eV_per_atom": 0.44, "mean_states_per_eV_per_atom_in_ranges_from_the_fermi_level": {"−1.5 to 0 eV": 0.66, "−0.3 to 0 eV": 0.6, "0 to 0.3 eV": 0.41, "0 to 1.5 eV": 0.75}, "shares_at_the_fermi_level_percent": {"U 5f": 61, "U 6d": 16, "Si 3p": 13, "Cu 3d": 6, "the rest": 4}, "states_at_the_fermi_level_per_eV_per_atom_of_its_element": {"U 6d": 0.35, "U 5f": 1.36, "Cu 3d": 0.062, "Si 3p": 0.14}}, "structure": {"cell": {"a": 3.983, "c": 9.992}, "sites": [["U", "2a", 0, 0, 0], ["Cu", "4d", 0, 0.5, 0.25], ["Si", "4e", 0, 0, 0.3807]], "relaxed_in": "r²SCAN", "starting_structure": "a measured one from the Crystallography Open Database"}, "ground_state": {"method": "r²SCAN", "program": "our DFT code", "energy_above_hull_meV_per_atom": 0, "magnetic_order": "antiferromagnetic"}, "notes_on_the_results": {"notes": ["Within 1.5 eV of the Fermi level the density of states, per eV and atom and averaged over about 0.1 eV, is highest (1.36) at +1.20 eV. Within 1.5 eV of the Fermi level it is lowest (0.39) at +0.20 eV.", "The remaining notes are on the crystal's structure and ground state.", "The ground state's moments on uranium are the spins alone, without the orbital moments that spin–orbit coupling brings. The real moments on uranium, and their order, may be quite different, and in many such metals they vanish."]}, "run_times": {"this_property": ["Our DFT code, r²SCAN single point with density of states (10 atoms, 588 k-points, 2,023-point k-mesh for the density of states, spin-polarised): 97 s on 16 vCPUs (Intel Xeon)."]}}